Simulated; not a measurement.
{"formula": "Hf2V3Ru", "space_group": "P6_3/mmc", "property": "electric field gradients and quadrupole couplings", "method": {"name": "r²SCAN", "program": "dft", "known_error": "In our tests on 74 crystals, 83 quadrupole couplings of various elements lay typically 10% from the measured ones, and within 25% four times in five, though small ones can be far off."}, "notes": ["The gradients are for atoms at rest. Vzz is the tensor's principal value of largest size. A coupling is the size of eQVzz/h, for the isotope's tabulated quadrupole moment Q (Stone, IAEA, INDC(NDS)-0833, 2021).", "Spin–orbit coupling is left out, which can move the gradients at and beside Hf. In our tests it moved some heavy elements' by next to nothing, and Bi's in Bi₂Se₃ by over half."], "caution": "Some of these results are doubtful; see the notes after them.", "values": {"sites": {"Hf": {"Vzz_1e21_V_per_m2": -2.56, "asymmetry": 0.0, "isotope": "177Hf", "quadrupole_coupling_size_MHz": 208, "highest_NQR_line_MHz": 44.6}, "V": {"Vzz_1e21_V_per_m2": 1.51, "asymmetry": 0.59, "Vzz_axis": "along c", "isotope": "51V", "quadrupole_coupling_size_MHz": 1.9, "highest_NQR_line_MHz": 0.393}, "Ru": {"Vzz_1e21_V_per_m2": 11.6, "asymmetry": 0.0, "isotope": "101Ru", "quadrupole_coupling_size_MHz": 129, "highest_NQR_line_MHz": 38.7}}}, "structure": {"cell": {"a": 5.224, "c": 8.179}, "sites": [["Hf", "4f", "1/3", "2/3", 0.0605], ["V", "6h", 0.8302, 0.6604, 0.25], ["Ru", "2a", 0, 0, 0]], "relaxed_in": "r²SCAN", "starting_structure": "a calculated one from the Materials Project"}, "ground_state": {"method": "r²SCAN", "program": "dft", "energy_above_hull_meV_per_atom": 9, "magnetic_order": "none"}, "notes_on_the_results": {"notes": ["By Löwdin's projections, V's d orbitals hold 3.94 electrons, and dxy + dx²−y² − (dxz + dyz)/2 − dz² is +0.16, with z along the axis of Vzz. These counts move charge from anions to cations, so they compare only between sites with like neighbours, and to about 0.03 electron. A positive imbalance makes Vzz more positive, but uneven p orbitals, which aren't counted, often outweigh it.", "At Hf and Ru, a coarser mesh of k-points may change the gradient by up to a quarter, or by 0.04 × 10²¹ V/m² where it is small.", "The remaining notes are on the crystal's structure and ground state.", "The crystal lies 9 meV per atom above another structure of this formula, one from Alexandria in space group R-3m."]}, "run_times": {"this_property": ["r²SCAN single point with electric field gradients (12 atoms, 1,152 k-points): 9 s on 16 vCPUs (AMD EPYC).", "r²SCAN single point with electric field gradients (12 atoms, 600 k-points): 39 s on 4 vCPUs (Intel Xeon).", "r²SCAN single point (12 atoms, 600 k-points): 44 s on 4 vCPUs (Intel Xeon).", "Together these used 7.9 vCPU-minutes."]}}